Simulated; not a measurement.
{"formula": "BiZnF5", "space_group": "C2/c", "property": "phonon spectrum", "method": {"name": "harmonic phonons by finite displacements in r²SCAN", "program": "Our DFT code for the forces and phonopy 4.13 for the dynamical matrices, with our own scripts for the force constants, their interpolation and the sums", "known_error": "In our tests of r²SCAN, 11 of 136 crystals with a measured structure had an imaginary mode, and in 7 crystals whose lowest mode was at 20i to 73i cm⁻¹, VASP's lay within 9 cm⁻¹ of it. Those tests had phonopy's usual interpolation, and not this one, which hasn't been tested against measurement. It's least sure for the softest sound waves, which it can make too stiff or too soft, above all in layers, chains or molecules."}, "notes": ["The force constants are from frozen waves at 6 distinct wavevectors, on a superlattice that is at least 11 Å across.", "The LO–TO splitting is from Born charges and ε∞ found by perturbation theory in our DFT code with r²SCAN.", "The optical frequencies at Γ are without the shift of the longitudinal modes.", "The zone's boundary is listed only where a wave doubles the cell.", "A negative frequency is an imaginary one.", "Wavevectors q are in the reciprocal axes of the conventional cell.", "The vibrations are calculated without spin–orbit coupling, which can shift them with such heavy atoms.", "The remaining notes are on the crystal's structure and ground state.", "Without spin–orbit coupling, the gap in r²SCAN of a compound of Pb, Bi or Po can be far wider than the real one, as it is in PbTe and Bi₂Te₃.", "With spin–orbit coupling a gap in r²SCAN is usually too narrow, so it needn't be nearer the real one than the gap without."], "caution": "Some of these results are doubtful; see the notes after them.", "structure": {"cell": {"a": 9.16, "b": 6.74, "c": 7.724, "beta": 114.88}, "sites": [["Bi", "4e", 0, 0.4465, 0.25], ["Zn", "4a", 0, 0, 0], ["F", "4e", 0, 0.0918, 0.25], ["F", "8f", 0.0033, 0.3071, 0.9582], ["F", "8f", 0.2357, 0.0091, 0.6194]], "relaxed_in": "r²SCAN", "starting_structure": "a calculated one from the Alexandria database"}, "values": {"has_imaginary_modes": true, "most_imaginary_frequency_cm-1": -17, "most_imaginary_at": "Γ", "highest_frequency_cm-1": 571, "optical_frequencies_at_gamma_cm-1": [-17, 29, 51, 74, 84, 84, 93, 96, 111, 115, 128, 147, 150, 155, 171, 172, 175, 177, 182, 199, 203, 214, 215, 216, 230, 235, 239, 249, 276, 286, 306, 319, 343, 395, 406, 420, 506, 515, 519], "highest_longitudinal_frequency_at_gamma_cm-1": 562, "frequencies_at_zone_boundary_cm-1": {"q = (1, 0, 0)": [-11, -6, 33, 44, 55, 62, 85, 96, 97, 99, 105, 118, 120, 122, 129, 143, 150, 158, 159, 170, 173, 180, 181, 204, 207, 215, 215, 236, 248, 256, 277, 279, 286, 306, 318, 397, 404, 414, 420, 506, 519, 536], "q = (1/2, 1/2, 0)": [-10, 47, 47, 51, 65, 70, 87, 89, 95, 97, 101, 109, 120, 122, 128, 133, 143, 151, 157, 166, 172, 193, 198, 204, 209, 219, 224, 233, 238, 241, 256, 271, 307, 342, 345, 383, 404, 414, 431, 493, 532, 535], "q = (1, 0, 1/2)": [30, 30, 62, 62, 79, 79, 91, 91, 94, 94, 111, 111, 117, 117, 145, 145, 157, 157, 163, 163, 178, 178, 200, 200, 221, 221, 229, 229, 244, 244, 257, 257, 324, 324, 352, 352, 388, 388, 470, 470, 538, 538], "q = (1/2, 1/2, 1/2)": [38, 57, 63, 63, 68, 73, 76, 80, 90, 91, 101, 101, 110, 120, 147, 155, 156, 160, 166, 175, 180, 185, 186, 192, 202, 204, 221, 225, 243, 244, 274, 289, 331, 336, 351, 359, 382, 390, 463, 494, 520, 538], "q = (0, 0, 1/2)": [40, 40, 52, 52, 60, 60, 74, 74, 92, 92, 100, 100, 119, 119, 142, 142, 173, 173, 183, 183, 196, 196, 200, 200, 213, 213, 225, 225, 243, 243, 264, 264, 320, 320, 360, 360, 379, 379, 495, 495, 522, 522]}, "dispersion_cm-1": {"(ζ, 0, 0)": {"ζ = 0": [-17, 0, 0, 0, 29, 51, 74, 84, 84, 93, 96, 111, 115, 128, 147, 150, 159, 171, 175, 177, 180, 199, 203, 204, 214, 215, 216, 230, 236, 239, 249, 276, 286, 306, 319, 343, 395, 420, 506, 515, 519, 562], "ζ = 1/2*": [-11, 20, 28, 50, 59, 62, 74, 78, 94, 100, 100, 105, 113, 123, 150, 153, 158, 161, 163, 171, 178, 187, 190, 204, 208, 218, 235, 235, 239, 243, 253, 275, 301, 306, 347, 358, 410, 420, 432, 474, 538, 567], "ζ = 1": [-11, -6, 33, 44, 55, 62, 85, 96, 97, 99, 105, 118, 120, 122, 129, 143, 150, 158, 159, 170, 173, 180, 181, 204, 207, 215, 215, 236, 248, 256, 277, 279, 286, 306, 318, 397, 404, 414, 420, 506, 519, 536]}, "(0, ζ, 0)": {"ζ = 0": [-17, 0, 0, 0, 29, 51, 74, 84, 87, 93, 96, 111, 128, 132, 147, 150, 155, 171, 172, 176, 177, 182, 199, 203, 214, 216, 216, 235, 238, 249, 275, 286, 306, 319, 343, 367, 406, 420, 435, 506, 515, 524], "ζ = 1/2*": [-16, 34, 45, 57, 58, 61, 76, 93, 97, 106, 107, 111, 121, 126, 126, 137, 145, 147, 162, 167, 180, 186, 196, 198, 202, 213, 218, 223, 250, 264, 270, 277, 303, 326, 340, 376, 411, 427, 433, 493, 511, 536], "ζ = 1": [-11, -6, 33, 44, 55, 62, 85, 96, 97, 99, 105, 118, 120, 122, 129, 143, 150, 158, 159, 170, 173, 180, 181, 204, 207, 215, 215, 236, 248, 256, 277, 279, 286, 306, 318, 397, 404, 414, 420, 506, 519, 536]}, "(0, 0, ζ)": {"ζ = 0": [-17, 0, 0, 0, 29, 51, 76, 84, 92, 93, 105, 111, 115, 128, 150, 154, 167, 171, 175, 177, 182, 199, 203, 214, 215, 216, 230, 235, 239, 249, 259, 276, 286, 319, 343, 343, 395, 418, 488, 506, 515, 519], "ζ = 1/4*": [23, 28, 33, 38, 49, 53, 77, 84, 87, 94, 102, 111, 112, 119, 141, 166, 168, 172, 173, 177, 191, 194, 203, 207, 213, 218, 229, 232, 234, 247, 262, 270, 312, 321, 327, 362, 391, 400, 490, 502, 519, 522], "ζ = 1/2": [40, 40, 52, 52, 60, 60, 74, 74, 92, 92, 100, 100, 119, 119, 142, 142, 173, 173, 183, 183, 196, 196, 200, 200, 213, 213, 225, 225, 243, 243, 264, 264, 320, 320, 360, 360, 379, 379, 495, 495, 522, 522]}}, "density_of_states": {"bin_width_cm-1": 40, "percent_of_modes": [3, 12, 16, 10, 15, 12, 6, 4, 5, 5, 3, 2, 3, 4, 0], "percent_imaginary": 0.6}, "mean_frequency_cm-1": null, "zero_point_energy_meV_per_atom": null, "vibrational_entropy_J_per_K_mol_atoms": null, "isochoric_heat_capacity_J_per_K_mol_atoms": null}, "ground_state": {"method": "r²SCAN", "program": "our DFT code", "energy_above_hull_meV_per_atom": 61, "magnetic_order": "none"}, "notes_on_the_results": {"notes": ["For the interpolation, each force constant, apart from the dipoles' part, which is summed by Ewald's method, is shared among its pair's periodic images, with weights that fall as the seventh power of their distance, and the shares are then adjusted to meet Born and Huang's conditions of rotational invariance and zero stress. That leaves the modes at the superlattice's own wavevectors as they were calculated.", "There are imaginary modes at 3 of the 6 wavevectors that were calculated. The lowest calculated mode is 17i cm⁻¹ at Γ. It has 97% of its kinetic energy on F. F moves furthest. So the crystal would probably distort at 0 K, unless zero-point motion prevents it. Heat can make such a structure stable, which harmonic phonons can't show. The interpolation between the waves goes down to 30i cm⁻¹, which may be its own error.", "The sums over the modes don't count as values, since they need every mode to be real. With every imaginary mode, which is 0.6% of all, taken as a real one of the same size, the sums over the zone give a mean frequency of 211 cm⁻¹, a zero-point energy of 39.2 meV per atom, and at 298 K an entropy of 31.9 and a heat capacity of 22.4 J/(K·mol of atoms).", "The dispersion's lines are in the reciprocal axes of the conventional cell, and run from Γ up to the wave that doubles the primitive cell. A point with * is interpolated, which is least sure for the lowest branches, and can make a real mode imaginary, or an imaginary one real. At ζ = 0 the longitudinal modes have their shift for that direction. Here the interpolation may well make the lowest modes too soft.", "The remaining notes are on the crystal's structure and ground state.", "Learned potentials relaxed some other structures of this formula and put them higher, and DFT didn't calculate them, so one may still be lower."]}, "run_times": {"this_property": ["Our DFT code, r²SCAN single point, 27 runs (14 atoms, 4×4×4 k-mesh): 13 to 23 s each on 4 vCPUs (AMD EPYC), summing to 8.6 min.", "Our DFT code, r²SCAN single point, 81 runs (28 atoms, 32 k-points): 11 to 19 s each on 16 vCPUs (AMD EPYC), summing to 19 min.", "Our DFT code, r²SCAN DFPT permittivity and Born charges with their ground state (14 atoms, 48 k-points, further k-points of its own for the field's response): 14 s on 16 vCPUs (AMD EPYC).", "phonopy, phonon spectrum and thermal properties from given force constants (14 atoms): 4 s on 4 vCPUs (AMD EPYC).", "phonopy, phonon spectrum and thermal properties from given force constants (14 atoms): 32 s on 1 vCPU (Intel Xeon).", "phonopy, phonon density of states from given force constants (14 atoms): 10 s on 1 vCPU (Intel Xeon).", "phonopy, phonon dispersion from given force constants (14 atoms): 1 s on 1 vCPU (Intel Xeon).", "Together these used 5.6 vCPU-hours."]}}